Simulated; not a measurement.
{"formula": "NaLa2IrO6", "space_group": "P2_1/c", "property": "electronic permittivity and Born charges", "method": {"name": "HSE06 perturbation theory, with the ions held, on the structure from r²SCAN, in its magnetic order and averaged over that order's domains", "program": "dft", "known_error": "In our tests of HSE06 on 15 magnetic insulators, beside four in which it gave no value or didn't finish, the electronic permittivity was typically 6% from the measured one, and no crystal's mean error was much over 10%, except in two compounds of Eu, whose values were 20 and 51% too high, but no tested crystal had a moment on a 4d or 5d metal."}, "notes": ["The indices and the reflectance, at normal incidence, hold well below the gap and above the vibrations, and the polarisability is by Clausius and Mossotti's relation. A single permittivity is a mean over directions, and the single index and the reflectance follow from the mean electronic permittivity. The principal indices are listed lowest first, and the birefringence is their spread.", "Tensors have x along a and y in the plane of a and b, and a Born tensor is that of the atom at its site's listed position, with a row for each direction of the field. An element's sites are numbered in the structure's order.", "The structure's stability wasn't tested in HSE06.", "The values leave out spin–orbit coupling.", "The remaining notes are on the crystal's structure and ground state.", "The magnetic orders were compared without spin–orbit coupling, which is strong on Ir, and can change which is lowest.", "r²SCAN can choose the wrong magnetic order, or give one to a crystal that really has none."], "caution": "Some of these results are doubtful; see the notes after them.", "structure": {"cell": {"a": 5.586, "b": 5.924, "c": 9.691, "beta": 123.44}, "sites": [["Na", "2a", 0, 0, 0], ["La", "4e", 0.2293, 0.0663, 0.744], ["Ir", "2d", 0.5, 0, 0.5], ["O", "4e", 0.1552, 0.1763, 0.449], ["O", "4e", 0.2806, 0.7247, 0.4441], ["O", "4e", 0.3666, 0.0398, 0.2635]], "relaxed_in": "r²SCAN", "starting_structure": "a measured one from the Crystallography Open Database"}, "values": {"electronic_permittivity": 4.81, "refractive_index": 2.19, "principal_refractive_indices": [2.112, 2.229, 2.239], "birefringence": 0.127, "reflectance_below_the_gap": 0.14, "electronic_polarisability_Å3_per_formula_unit": 17.9, "electronic_permittivity_tensor": [[4.78, 0, 0.24], [0, 5.01, 0], [0.24, 0, 4.64]], "born_charges_e": [{"site": "Na", "mean": 1.28, "tensor": [[1.24, 0.05, -0.13], [-0.18, 1.37, 0.06], [0.15, 0.02, 1.23]]}, {"site": "La", "mean": 4.21, "tensor": [[4.37, 0.15, 0.38], [0.41, 4.32, 0.31], [-0.14, 0.64, 3.95]]}, {"site": "Ir", "mean": 4.73, "tensor": [[4.65, 0.77, 0.06], [1.3, 5.15, 0.2], [0.81, 0.59, 4.4]]}, {"site": "O1", "mean": -2.34, "tensor": [[-2.97, 0.12, -0.49], [0.12, -1.97, 0.19], [-0.5, 0.02, -2.08]]}, {"site": "O2", "mean": -2.52, "tensor": [[-2.03, -0.66, -0.51], [-0.58, -3.48, -0.78], [-0.48, -0.76, -2.06]]}, {"site": "O3", "mean": -2.36, "tensor": [[-2.32, 0.28, 0.66], [0.31, -2.12, 0.38], [0.64, 0.4, -2.63]]}]}, "ground_state": {"method": "r²SCAN", "program": "dft", "energy_above_hull_meV_per_atom": 0, "magnetic_order": "antiferromagnetic"}, "notes_on_the_results": {"notes": ["Where the gap without exact exchange is narrow or closed, as it is here, HSE06's electronic permittivity can be far off.", "The remaining notes are on the crystal's structure and ground state.", "Without a U, the gap in r²SCAN of a compound with moments on an open d shell can be several times too narrow.", "By the formula's charges, its Ir has four 5d electrons, and in an octahedron spin–orbit coupling usually leaves such an ion with no moment (J = 0). So the real crystal may well have no moments on Ir, and no order of them. In our tests K₂OsBr₆ and Ba₂YIrO₆ kept their moments even with the coupling, though both are really non-magnetic (Warzanowski et al., doi:10.1103/PhysRevB.108.125120, 2023; and Hammerath et al., arXiv:1707.06027, 2017)."]}, "run_times": {"this_property": ["HSE06 single point (40 atoms, 16 k-points, spin-polarised): 3.2 min on 16 vCPUs (Intel Xeon).", "HSE06 DFPT permittivity and Born charges with their ground state (40 atoms, 16 k-points, further k-points of its own for the field's response, spin-polarised): 29 min on 32 vCPUs (Intel Xeon).", "Together these used 16 vCPU-hours."]}}